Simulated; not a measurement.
{"formula": "Au2Ga2Se3S", "space_group": "C2", "property": "relaxed structure and formation energy", "method": {"name": "r²SCAN", "program": "our DFT code", "known_error": "On compounds other than oxides and halides in our tests, it missed measured formation enthalpies by 0.06 eV per atom and volumes by 1.6% on average. Its competing phases and elements may have used any of our builds. Put on one zero, their energies agreed within 0.13 meV per atom in nine of ten, but about one magnetic run in fifty ended in another state."}, "notes": ["The values with spin–orbit coupling rest on a further run, with no atom moved. All the others leave it out. In our tests on six compounds, our DFT code and VASP differed by 0.01 eV per atom on average in the coupling's effect on the formation energy.", "The hull is built from a list of measured and predicted phases of these elements, in the same method. Most of those were relaxed by a learned potential and then loosely by DFT, which in a few left the potential's cell as it was.", "In our tests the cohesive energies of 22 transition metals missed by 0.4 eV per atom on average, and a compound carries its elements' errors in proportion.", "A label such as Se1 counts that element's sites, in the structure's order.", "The formation energy is relative to fcc Au, α-Ga, trigonal Se and orthorhombic S₈.", "Our list of phases has no other structure of this formula, so none was compared.", "The gap in r²SCAN is typically 20 to 30% too narrow, by our tests.", "With spin–orbit coupling a gap in r²SCAN is usually too narrow, so it needn't be nearer the real one than the gap without."], "caution": "Some of these results are doubtful; see the notes after them.", "structure": {"cell": {"a": 12.291, "b": 5.989, "c": 6.057, "beta": 120.6}, "sites": [["Au", "4c", 0.1301, 0, 0.7077], ["Ga", "4c", 0.1242, 0.4964, 0.3538], ["Se", "2a", 0, 0.7349, 0], ["Se", "4c", 0.2721, 0.6983, 0.7489], ["S", "2b", 0, 0.3125, 0.5]], "relaxed_in": "r²SCAN", "before_relaxation": {"source": "a calculated one from the Open Quantum Materials Database", "space_group": "C2", "cell": {"a": 12.591, "b": 5.921, "c": 5.89, "beta": 116.84}, "sites": [["Au", "4c", 0.1173, 0, 0.8508], ["Ga", "4c", 0.1233, 0.4764, 0.3764], ["Se", "2a", 0, 0.7081, 0], ["Se", "4c", 0.2499, 0.7263, 0.7315], ["S", "2b", 0, 0.2624, 0.5]]}}, "values": {"formation_energy_eV_per_atom": -0.425, "energy_above_hull_meV_per_atom": 71, "cohesive_energy_eV_per_atom": 3.31, "band_gap_eV": 1.75, "gap_is_direct": false, "least_direct_gap_eV": 1.82, "density_g_per_cm3": 6.94, "volume_Å3_per_atom": 23.98, "magnetic_order": "none", "formation_energy_with_spin_orbit_eV_per_atom": -0.413, "band_gap_with_spin_orbit_eV": 1.6, "least_direct_gap_with_spin_orbit_eV": 1.77, "dimensions_of_bonding": 3, "is_polar": true, "nearest_neighbours_Å": {"Au–S": 2.37, "Ga–Se": 2.37, "Au–Se": 2.43}, "neighbours": {"Au": "1 S at 2.37 Å, 3 Se (1 at 2.43, 1 at 3.11 and 1 at 3.33 Å), 1 Au at 2.89 Å and 1 Ga at 3.23 Å [AuSSe₃, with angles of 70 to 154°; 1 more Se at 3.73 Å]", "Ga": "3 Se (1 at 2.37, 1 at 2.45 and 1 at 2.46 Å) and 1 S at 2.39 Å [GaSe₃S tetrahedron, angles 99 to 114°]", "Se1": "2 Ga at 2.37 Å (106° apart) and 2 Au at 3.33 Å", "Se2": "2 Au at 2.43 and 3.11 Å and 2 Ga at 2.45 and 2.46 Å", "S": "2 Au at 2.37 Å and 2 Ga at 2.39 Å"}, "shortest_distances_of_other_pairs_Å": {"Ga–Ga": 3.79}, "lowest_mixture_of_other_formulas": [{"formula": "Ga2Se3", "space_group": "Cc", "share_of_atoms": 0.312, "formation_energy_eV_per_atom": -0.704, "structure_is_from": "the Materials Project"}, {"formula": "Ga2SeS2", "space_group": "I4_1md", "share_of_atoms": 0.312, "formation_energy_eV_per_atom": -0.778, "structure_is_by_analogy": true}, {"formula": "AuSe", "space_group": "C2/m", "share_of_atoms": 0.25, "formation_energy_eV_per_atom": -0.132, "structure_is_from": "the Materials Project"}, {"formula": "Au", "share_of_atoms": 0.125}], "energy_above_that_mixture_meV_per_atom": 71}, "notes_on_the_results": {"notes": ["DFT reaches this structure both by itself and after a learned potential has taken the relaxation's first steps. No distortion of lower symmetry was looked for, except any that an order of spins or orbitals brings, so the crystal may be unstable against one.", "The crystal's relaxation moved far from the starting structure.", "Through its 3 Se and 1 S, Au shares corners with 4 Au (Au–S/Se–Au 75 to 123°) and 8 Ga. Through its 3 Se and 1 S, Ga shares corners with 8 Au and 4 Ga (Ga–Se/S–Ga 106 to 125°).", "No moments survive from a start with parallel spins.", "The band gap is indirect, from a point near k = (0.9, 0.01, −0.28) to Γ. The least direct gap lies at Γ. Here k is in the reciprocal axes of the conventional cell."]}, "run_times": {"relaxation_and_ground_state": ["The learned potential PET-MAD, first guess at the structure, which DFT may not use (8 atoms): 10 s on 4 vCPUs (Intel Xeon).", "Our DFT code, r²SCAN single point, 4 runs (8 atoms): from 9 s (32 k-points) to 27 s (200 k-points) on 4 vCPUs (AMD EPYC), summing to 72 s.", "Our DFT code, r²SCAN relaxation, 2 runs (8 atoms): 31 s (48 k-points, 9 steps) and 34 s (60 k-points, 8 steps) on 4 vCPUs (AMD EPYC).", "Our DFT code, r²SCAN single point with band energies, 4 runs (8 atoms, 60 k-points): from 13 s (bands at 17 k-points) to 27 s (bands at 86 k-points) on 4 vCPUs (AMD EPYC), summing to 71 s.", "Our DFT code, r²SCAN+SOC single point with band energies (8 atoms, 32 k-points, bands at 11 k-points): 29 s on 4 vCPUs (AMD EPYC).", "Our DFT code, r²SCAN+SOC single point with band energies (8 atoms, 32 k-points, with a search for the band edges over many further k-points): 18 s on 16 vCPUs (AMD EPYC).", "Together these used 21 vCPU-minutes."]}}